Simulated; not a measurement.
{"formula": "Be(NO3)2·4H2O", "space_group": "I-42d", "property": "relaxed structure and formation energy", "method": {"name": "r²SCAN+rVV10", "program": "dft", "known_error": "On molecular and organic crystals with hydrogen in our tests, none with a Hubbard U, it put 14 formation energies 0.1 eV per atom below their measured enthalpies, and made volumes 5% too small, on average. Its competing phases and elements may have used any of our builds. Put on one zero, their energies agreed within 0.13 meV per atom in nine of ten, but about one magnetic run in fifty ended in another state."}, "notes": ["The hull is built from a list of measured and predicted phases of these elements, in the same method. Most of those were relaxed by a learned potential and then loosely by DFT, which in a few left the potential's cell as it was.", "The formation energy leaves out zero-point energy, which matters with so much hydrogen.", "The cohesive energy is relative to free atoms, and not to free molecules.", "A label such as H1 counts that element's sites, in the structure's order.", "Our list of phases has no other structure of this formula, so none was compared.", "In a crystal of molecules, the gap in r²SCAN+rVV10 was typically 35 to 45% narrower than by G₀W₀ in our tests."], "values": {"formation_energy_eV_per_atom": -1.021, "energy_above_hull_meV_per_atom": 0, "cohesive_energy_eV_per_atom": 3.91, "band_gap_eV": 4.16, "gap_is_direct": false, "least_direct_gap_eV": 4.21, "density_g_per_cm3": 1.7, "volume_Å3_per_atom": 9.53, "magnetic_order": "none", "dimensions_of_bonding": 0, "is_polar": false, "nearest_neighbours_Å": {"H–O": 0.98, "N–O": 1.24, "Be–O": 1.61}, "neighbours": {"N": "3 O (2 at 1.24 and 1 at 1.27 Å)", "H1 and H2": "1 O at 0.98 to 0.99 Å, facing 1 O at 1.70 to 1.71 Å (O–H···O 158 to 170°)", "Be": "4 O at 1.61 Å [BeO₄ tetrahedron, angles 107 to 114°]", "O1 and O3": "1 N at 1.24 to 1.27 Å", "O2": "2 H at 0.98 and 0.99 Å (112° apart) and 1 Be at 1.61 Å"}, "lowest_mixture_of_other_formulas": [{"formula": "(H3O)NO3", "space_group": "Pna2_1", "share_of_atoms": 0.571, "formation_energy_eV_per_atom": -0.743, "structure_is_from": "the Materials Project"}, {"formula": "(H3O)NO3·2H2O", "space_group": "P2_12_12_1", "share_of_atoms": 0.333, "formation_energy_eV_per_atom": -0.889, "structure_is_from": "the Materials Project"}, {"formula": "BeO", "space_group": "P6_3mc", "share_of_atoms": 0.095, "formation_energy_eV_per_atom": -3.022, "structure_is_from": "the Materials Project"}], "energy_above_that_mixture_meV_per_atom": -12}, "measured": ["Measured at an unlisted temperature: a = 11.636 Å and c = 6.252 Å (Divjaković et al., Zeitschrift für Kristallographie 144, 314, 1976; COD 8103649). The relaxed volume is 5.4% smaller. In the measured cell, the relaxed fractional coordinates put every atom but H within 0.11 Å of its measured place, and every H within 0.66 Å. A measured place of H is often rough, above all where it was found with X-rays, which hardly see H and put it too near the atom that it is bonded to.", "Measured: density 1.59 g/cm³ (single crystal, measured density).", "Measured on Be(NO3)2(H2O)4 (phase not stated): formation enthalpy -1936 kJ/mol.", "Measured on Be(NO3)2(H2O)4 (phase not stated): formation enthalpy -1936 kJ/mol, or -0.9555 eV/atom.", "Measured: volume 10.08 Å³/atom (diffraction)."], "structure": {"cell": {"a": 11.509, "c": 6.046}, "sites": [["N", "8d", 0.3064, 0.25, 0.125], ["H", "16e", 0.0166, 0.1401, 0.7343], ["H", "16e", 0.1126, 0.6449, 0.4059], ["Be", "4a", 0, 0, 0], ["O", "8d", 0.196, 0.25, 0.125], ["O", "16e", 0.0336, 0.6124, 0.3953], ["O", "16e", 0.1413, 0.1578, 0.5848]], "relaxed_in": "r²SCAN+rVV10", "before_relaxation": {"source": "a measured one from the Crystallography Open Database", "space_group": "I-42d", "cell": {"a": 11.636, "c": 6.252}, "sites": [["N", "8d", 0.3054, 0.25, 0.125], ["H", "16e", 0.04, 0.103, 0.8], ["H", "16e", 0.11, 0.629, 0.46], ["Be", "4a", 0, 0, 0], ["O", "8d", 0.1966, 0.25, 0.125], ["O", "16e", 0.0349, 0.6093, 0.3955], ["O", "16e", 0.144, 0.1574, 0.6012]]}}, "notes_on_the_results": {"notes": ["DFT reaches this structure both by itself and after a learned potential has taken the relaxation's first steps. No distortion of lower symmetry was looked for, except any that an order of spins or orbitals brings, so the crystal may be unstable against one.", "Its volume ends 5% smaller than in the measured structure from which it began. The calculation leaves out thermal and zero-point expansion.", "The strongest bonds, judged by their lengths, form separate BeO₄H₈ and NO₃ groups, and the shortest contact between those is H–O at 1.70 Å. Between atoms other than H it is O–O at 2.64 Å.", "The formation energy is relative to N₂ molecules, H₂ molecules, hcp Be and O₂ molecules.", "The relaxed crystal is itself among the listed phases, one from the Materials Project, and the Materials Project or the COD lists a sample in its space group.", "No moments survive from a start with parallel spins.", "The band gap is indirect, from Γ to a point near k = (0, 0, 0.55). The least direct gap lies at a point near k = (0, 0, 0.47). Here k is in the reciprocal axes of the conventional cell."]}, "run_times": {"relaxation_and_ground_state": ["r²SCAN+rVV10 single point, 2 runs (42 atoms, 24 k-points, spin-polarised): 15 to 19 s each on 16 vCPUs (Intel Xeon).", "r²SCAN+rVV10 relaxation, 3 runs (42 atoms): from 10 s (96 k-points, 2 steps) to 26 s (24 k-points, 9 steps) on 16 vCPUs, summing to 60 s.", "r²SCAN+rVV10 single point with band energies, 3 runs (42 atoms, 24 k-points): from 7 s (bands at 15 k-points) to 18 s (bands at 10 k-points) on 16 vCPUs, summing to 43 s.", "Together these used 37 vCPU-minutes."]}}